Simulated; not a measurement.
{"property": "binding energies and charge levels of a defect pair", "host": "bixbyite In₂O₃", "formula": "In2O3", "space_group": "Ia-3", "defect": "Zn on a site of In next to a vacancy of In", "symbol": "Zn_In–v_In", "method": "The defects' values and the gaps are calculated by DFT, and not measured. The main ones are the hybrid HSE06's, with PBE0's and r²SCAN's beside them where those were obtained. The program is the DFT code (and for some runs version 0.2.0), a plane-wave PAW code, at 420 eV, with one mean-value k-point in each supercell. In every functional the cell is held at r²SCAN's lattice, and the host's sites and the distances between them are r²SCAN's. At each charge r²SCAN relaxed many starts in the small cell (sites, bonds made or broken, spins and random moves), and the best of those in the main cell. HSE06 then relaxed the best few at the charges that might be stable, with further starts where a carrier might settle on one atom. PBE0, whose gap is wider, relaxed HSE06's lowest states again. Charged cells have Kumagai and Oba's correction (Phys. Rev. B 89, 195205), by our own code, with the static permittivity. Band edges are the perfect crystal's in the same functional, a hybrid's from a coarse mesh plus r²SCAN's change to a fine one, and they aren't shifted to the measured gap. As a check of the size, r²SCAN's lowest structures were relaxed again in the large cell. There is no spin–orbit coupling, dispersion term or vibrational energy. Each run's spin is collinear and fixed. Open shells with no net spin were tried only on dangling bonds in a covalent crystal, or where some moments had turned over by themselves. Holes on separate anions were mostly tried only with parallel spins, so their net spin is undecided.", "known_error": "Against 60 measured levels of pairs, most of them in Si and none a deep one in an oxide, this method's HSE06 missed by 0.09 eV on average and by at most 0.42, so close levels or spins may be in the wrong order, and 14 of the 60 came out metastable or at or beyond a band's edge. Against 18 measured binding energies HSE06 missed by 0.21 eV on average and by at most 0.74, nearly always binding too strongly. Other functionals' values weren't checked against measurements. Levels in wide-gap oxides and nitrides are probably less sure, since they move with the share of exact exchange. The large cell moved about 95% of r²SCAN's levels and bindings by 0.09 eV or less, though it tends to move a layered host's further. Searching 61 defects again, with three times the random moves, found a lower state in HSE06 for 5 of them, by 0.2 to 0.5 eV, and at 7 of 183 stable charges.", "definitions": "The two parts are nearest neighbours of their kinds of site, and an interstitial lies beside its partner or on an atom beside it. A binding energy is the separate parts' energy less the pair's, so it's positive where they attract. At a fixed charge the parts share it in the cheapest way that their counted states allow, which may leave a hole (h⁺) or an electron (e⁻) to the crystal. At a given Fermi level each has its own stable charge, and electrons come and go at that level. A neutral defect is the lowest of its neutral state and its charged ones with their carriers given to the crystal, at the band's edge or self-trapped. Each charge has the lowest sites, shape and spin that were found for it, so a level may join states on unlike sites. Levels are thermodynamic. Stable charges, structures and unlabelled values are HSE06's. A level at or just beyond an edge is of a localised state, and may lie inside the real gap, above all where HSE06's is too narrow. Another functional's values are for the same charges, from its own valence band, and may lie outside its own gap. They're left out where no such state was obtained in it, or its lowest isn't counted. A state isn't counted if a carrier has over 30% of its weight spread on the far half of the atoms, so shallow, hydrogen-like levels are missing, and such a donor or acceptor shows as charged across the gap. Nor is one in which the host breaks down at an extreme charge, by joining its anions with more holes than the parts bring or by further atoms leaving their sites, though most that have a milder charge's shape do count, as do most pairs with v_O at +2. Such states weren't searched in full. A state's energy is its cell's less the perfect cell's, with its electrons exchanged at the valence band's top and no reservoir for its atoms. Its nearest atoms are in Å from its middle. An atom's moment is the spin in its share of the cell, which can be a neighbour's dangling bond's. A small v is a vacancy.", "notes_with_values_in_HSE06_unless_they_name_another_method": ["Some of these results are doubtful; see the notes after them."], "band_gap_eV": {"HSE06": 2.6, "PBE0": 3.3, "r2SCAN": 1.66}, "binding_energies": {"at_fixed_charge": [{"reaction": "Zn_In(+1) + v_In(+1) → Zn_In–v_In(+2)", "doubt": "Undecided, since in HSE06 it would move by -0.6 eV with the rearranged states that aren't counted.", "binding_eV": {"HSE06": 1.12, "PBE0": 1.12, "r2SCAN": 0.7, "r2SCAN_in_the_large_cell": 0.72}}, {"reaction": "Zn_In(0) + v_In(+1) → Zn_In–v_In(+1)", "doubt": "Undecided, since in HSE06 it would move by -0.3 eV with the rearranged states that aren't counted.", "binding_eV": {"HSE06": 1.3, "PBE0": 1.3, "r2SCAN": 0.87, "r2SCAN_in_the_large_cell": 0.87}}, {"reaction": "Zn_In(-1) + v_In(+1) → Zn_In–v_In(0)", "doubt": "Undecided, since in HSE06 it would move by -0.3 eV with the rearranged states that aren't counted.", "binding_eV": {"HSE06": 1.35, "PBE0": 1.34, "r2SCAN": 1.13, "r2SCAN_in_the_large_cell": 1.09}}, {"reaction": "Zn_In(-1) + v_In(0) → Zn_In–v_In(-1)", "binding_eV": {"HSE06": 0.5, "PBE0": 0.5, "r2SCAN": 0.48, "r2SCAN_in_the_large_cell": 0.5}}, {"reaction": "Zn_In(-1) + v_In(-3) → Zn_In–v_In(-4)", "binding_eV": {"HSE06": -0.94, "PBE0": -0.94, "r2SCAN": -0.96, "r2SCAN_in_the_large_cell": -0.93}}], "by_fermi_level_in_HSE06": [{"fermi_level": "the host's own trapped hole's", "reaction": "Zn_In(+1) + v_In(+2) + e⁻ → Zn_In–v_In(+2)", "doubt": "Undecided, since in HSE06 it would move by -1.1 eV with the rearranged states that aren't counted.", "binding_eV": {"HSE06": 0.67}}, {"fermi_level": "mid-gap", "reaction": "Zn_In(-1) + v_In(0) → Zn_In–v_In(0) + e⁻", "binding_eV": {"HSE06": 0.87}}, {"fermi_level": "the conduction band's bottom", "reaction": "Zn_In(-1) + v_In(-3) → Zn_In–v_In(-4)", "binding_eV": {"HSE06": -0.94}}], "between_neutral_defects_in_HSE06": {"binding_eV": {"HSE06": 1.36}, "with_their_carriers_in_the_crystal": []}}, "stable_charges_in_HSE06": [2, 1, 0, -1, -4], "charge_transition_levels": [{"transition": "(+2/+1)", "above_valence_band_eV": {"HSE06": 0.43, "PBE0": 0.81, "r2SCAN": -0.16, "r2SCAN_in_the_large_cell": -0.14}, "below_conduction_band_in_HSE06_eV": 2.18}, {"transition": "(+1/0)", "above_valence_band_eV": {"HSE06": 0.76, "PBE0": 1.15, "r2SCAN": 0.26, "r2SCAN_in_the_large_cell": 0.29}, "below_conduction_band_in_HSE06_eV": 1.84}, {"transition": "(0/-1)", "above_valence_band_eV": {"HSE06": 1.68, "PBE0": 2.05, "r2SCAN": 0.95, "r2SCAN_in_the_large_cell": 0.91}, "below_conduction_band_in_HSE06_eV": 0.93}, {"transition": "(-1/-4)", "above_valence_band_eV": {"HSE06": 2.56, "PBE0": 2.95, "r2SCAN": 1.78, "r2SCAN_in_the_large_cell": 1.78}, "below_conduction_band_in_HSE06_eV": 0.04}], "levels_of_metastable_charges_between": [{"transition": "(-2/-3)", "above_valence_band_eV": {"HSE06": 2.47, "r2SCAN": 1.61}, "below_conduction_band_in_HSE06_eV": 0.14}, {"transition": "(-3/-4)", "above_valence_band_eV": {"HSE06": 2.52, "PBE0": 2.91, "r2SCAN": 1.88, "r2SCAN_in_the_large_cell": 1.85}, "below_conduction_band_in_HSE06_eV": 0.08}], "parts_alone": {"Zn_In": {"stable_charges_in_HSE06": [1, 0, -1], "charge_transition_levels": [{"transition": "(+1/0)", "above_valence_band_eV": {"HSE06": 0.6, "PBE0": 0.99, "r2SCAN": 0.01, "r2SCAN_in_the_large_cell": 0.01}, "below_conduction_band_in_HSE06_eV": 2.0}, {"transition": "(0/-1)", "above_valence_band_eV": {"HSE06": 0.81, "PBE0": 1.18, "r2SCAN": 0.52, "r2SCAN_in_the_large_cell": 0.52}, "below_conduction_band_in_HSE06_eV": 1.79}]}, "v_In": {"stable_charges_in_HSE06": [2, 1, 0, -3], "charge_transition_levels": [{"transition": "(+2/+1)", "above_valence_band_eV": {"HSE06": 0.56, "PBE0": 0.95, "r2SCAN": -0.13, "r2SCAN_in_the_large_cell": -0.11}, "below_conduction_band_in_HSE06_eV": 2.04}, {"transition": "(+1/0)", "above_valence_band_eV": {"HSE06": 0.83, "PBE0": 1.21, "r2SCAN": 0.29, "r2SCAN_in_the_large_cell": 0.33}, "below_conduction_band_in_HSE06_eV": 1.78}, {"transition": "(0/-3)", "above_valence_band_eV": {"HSE06": 2.08, "PBE0": 2.47, "r2SCAN": 1.3, "r2SCAN_in_the_large_cell": 1.3}, "below_conduction_band_in_HSE06_eV": 0.52}], "levels_of_metastable_charges_between": [{"transition": "(0/-1)", "above_valence_band_eV": {"HSE06": 2.13, "PBE0": 2.52, "r2SCAN": 1.32, "r2SCAN_in_the_large_cell": 1.31}, "below_conduction_band_in_HSE06_eV": 0.47}, {"transition": "(-1/-2)", "above_valence_band_eV": {"HSE06": 2.35, "PBE0": 2.73, "r2SCAN": 1.36, "r2SCAN_in_the_large_cell": 1.39}, "below_conduction_band_in_HSE06_eV": 0.25}, {"transition": "(-2/-3)", "above_valence_band_eV": {"HSE06": 1.77, "PBE0": 2.16, "r2SCAN": 1.23, "r2SCAN_in_the_large_cell": 1.21}, "below_conduction_band_in_HSE06_eV": 0.83}]}}, "states": [{"method": "HSE06", "charge": 2, "stable_for_fermi_levels_eV": [0.0, 0.43], "net_spin_μB": 4, "structure": "One Zn lies on a 6-fold site of In, with 5 O at 1.98 to 2.22 Å. A 6-fold site of In is empty, 4.11 Å from the Zn. Of the host's other atoms, these have drawn together: O–O from 2.96 to 1.19 Å. Of the host's other atoms, these have drawn apart: In–O from 2.18 to 2.95 Å, In–O from 2.23 to 3.02 Å, In–O from 2.21 to 2.91 Å, O–In from 2.23 to 3.05 Å and O–In from 2.21 to 2.89 Å. Its largest moments, in μB, are 0.97 on O, 0.94 on O, 0.90 on O and 0.90 on O.", "energy_eV": {"HSE06": 7892.928}, "of_which_Kumagai_Oba_correction_eV": 0.119, "nearest_atoms": ["Zn 1.53 -0.01 -1.38", "O -0.27 0.42 0.94", "O -0.26 -0.45 1.76", "O 2.74 -0.98 -2.61", "O 0.37 1.39 -2.37", "O 2.61 1.37 -0.18", "O -0.03 -1.34 -2.10", "O 2.31 -1.40 0.16", "O -2.67 1.49 0.12", "O -2.69 -1.47 2.64", "O -2.41 -1.40 -0.41", "O -2.41 1.42 3.19"], "next_state_found": {"method": "HSE06", "higher_by_eV": {"HSE06": 0.01}, "net_spin_μB": 2, "structure": "One Zn lies on a 6-fold site of In, with 5 O at 1.98 to 2.21 Å. A 6-fold site of In is empty, 4.11 Å from the Zn. Of the host's other atoms, these have drawn together: O–O from 2.96 to 1.19 Å. Of the host's other atoms, these have drawn apart: In–O from 2.18 to 2.94 Å, In–O from 2.23 to 3.01 Å, In–O from 2.21 to 2.91 Å, O–In from 2.23 to 3.06 Å and O–In from 2.21 to 2.91 Å. Its largest moments, in μB, are 0.97 on O, 0.94 on O, 0.90 on O and -0.90 on O. With opposed moments it may be a broken-symmetry stand-in, in which case the true spin state and the gaps to other spins may differ."}}, {"method": "HSE06", "charge": 1, "stable_for_fermi_levels_eV": [0.43, 0.76], "net_spin_μB": 3, "structure": "One Zn lies on a 6-fold site of In, with 5 O at 1.99 to 2.21 Å. A 6-fold site of In is empty, 4.12 Å from the Zn. Of the host's other atoms, these have drawn together: O–O from 2.96 to 1.19 Å. Of the host's other atoms, these have drawn apart: In–O from 2.18 to 2.93 Å, In–O from 2.23 to 3.03 Å, In–O from 2.21 to 2.89 Å, O–In from 2.23 to 3.03 Å and O–In from 2.21 to 2.91 Å. Its largest moments, in μB, are 0.98 on O, 0.94 on O and 0.90 on O.", "energy_eV": {"HSE06": 7893.356}, "of_which_Kumagai_Oba_correction_eV": -0.086, "nearest_atoms": ["Zn 1.53 -0.01 -1.38", "O -0.31 0.45 0.99", "O -0.27 -0.44 1.77", "O 2.74 -0.98 -2.62", "O 0.37 1.39 -2.38", "O 2.59 1.37 -0.17", "O -0.02 -1.34 -2.10", "O 2.31 -1.40 0.15", "O -2.68 1.51 0.07", "O -2.69 -1.52 2.64", "O -2.40 1.46 3.11", "O -2.41 -1.41 -0.42"], "next_state_found": {"method": "HSE06", "higher_by_eV": {"HSE06": 0.01}, "net_spin_μB": 1, "structure": "One Zn lies on a 6-fold site of In, with 5 O at 1.99 to 2.22 Å. A 6-fold site of In is empty, 4.13 Å from the Zn. Of the host's other atoms, these have drawn together: O–O from 2.96 to 1.19 Å. Of the host's other atoms, these have drawn apart: In–O from 2.18 to 2.89 Å, In–O from 2.23 to 3.04 Å, In–O from 2.21 to 2.90 Å, O–In from 2.23 to 3.03 Å and O–In from 2.21 to 2.90 Å. Its largest moments, in μB, are 0.98 on O, 0.93 on O and -0.89 on O. With opposed moments it may be a broken-symmetry stand-in, in which case the true spin state and the gaps to other spins may differ."}}, {"method": "HSE06", "charge": 0, "stable_for_fermi_levels_eV": [0.76, 1.68], "net_spin_μB": 2, "structure": "One O lies between the sites, with 1 O at 1.19 Å. One Zn lies on a 6-fold site of In, with 5 O at 1.99 to 2.22 Å. A 6-fold site of In is empty, 1.30 Å from the O and 4.12 Å from the Zn. A 4-fold site of O is empty, 1.01 Å from the O and 2.45 Å from the Zn. The two empty sites are 2.14 Å apart. Those two atoms are 3.07 Å apart. Of the host's other atoms, these have drawn apart: In–O from 2.18 to 2.92 Å, O–In from 2.23 to 3.00 Å and O–In from 2.21 to 2.88 Å. Its largest moments, in μB, are 0.99 on O and 0.93 on O.", "energy_eV": {"HSE06": 7894.117}, "of_which_Kumagai_Oba_correction_eV": 0, "nearest_atoms": ["O -0.27 0.07 0.70", "Zn 1.61 -0.37 -1.70", "O -0.17 -0.81 1.48", "O 2.84 -1.33 -2.94", "O 0.47 1.06 -2.69", "O 0.09 -1.67 -2.44", "O 2.68 1.02 -0.49", "O 2.40 -1.75 -0.16", "In -1.15 1.91 -1.57", "O -2.61 1.23 -0.26", "O -2.63 -1.89 2.38", "O -2.32 -1.79 -0.68", "O -2.32 1.12 2.81", "In 1.59 2.36 0.80", "O 0.07 3.25 -0.45"], "next_state_found": {"method": "HSE06", "higher_by_eV": {"HSE06": 0.59}, "net_spin_μB": 2, "structure": "One Zn lies on a 6-fold site of In, with 5 O at 2.03 to 2.18 Å. A 6-fold site of In is empty, 4.05 Å from the Zn. Of the host's other atoms, these have drawn together: O–O from 2.96 to 1.30 Å. Of the host's other atoms, these have drawn apart: In–O from 2.23 to 3.20 Å and O–In from 2.23 to 3.05 Å. Its largest moments, in μB, are 0.91 on O, 0.55 on O and 0.42 on O."}}, {"method": "HSE06", "charge": -1, "stable_for_fermi_levels_eV": [1.68, 2.56], "net_spin_μB": 1, "structure": "One Zn lies on a 6-fold site of In, with 5 O at 2.04 to 2.18 Å. A 6-fold site of In is empty, 4.04 Å from the Zn. Of the host's other atoms, these have drawn together: O–O from 2.96 to 1.30 Å. Of the host's other atoms, these have drawn apart: In–O from 2.23 to 3.19 Å and O–In from 2.23 to 3.07 Å. Its largest moments, in μB, are 0.55 on O and 0.42 on O.", "energy_eV": {"HSE06": 7895.794}, "of_which_Kumagai_Oba_correction_eV": 0.374, "nearest_atoms": ["Zn 1.51 -0.03 -1.34", "O 0.20 0.48 1.00", "O 0.27 -0.40 1.95", "O 2.76 -0.96 -2.66", "O 0.40 1.42 -2.40", "O 0.02 -1.31 -2.16", "O 2.66 1.37 -0.22", "O 2.40 -1.39 0.10", "O -2.72 1.60 0.02", "O -2.74 -1.52 2.67", "O -2.44 -1.45 -0.42", "O -2.43 1.51 3.11"], "next_state_found": {"method": "HSE06", "higher_by_eV": {"HSE06": 0.22}, "net_spin_μB": 1, "structure": "One Zn lies on a 6-fold site of In, with 5 O at 1.97 to 2.25 Å. A 6-fold site of In is empty, 3.47 Å from the Zn. Of the host's other atoms, these have drawn together: O–O from 2.96 to 1.30 Å. Of the host's other atoms, these have drawn apart: In–O from 2.23 to 3.14 Å. Its largest moments, in μB, are 0.50 on O and 0.46 on O."}}, {"method": "HSE06", "charge": -2, "stable_for_fermi_levels_eV": null, "net_spin_μB": 0, "structure": "One Zn lies on a 6-fold site of In, with 5 O at 1.98 to 2.25 Å. A 6-fold site of In is empty, 3.45 Å from the Zn. Of the host's other atoms, these have drawn together: O–O from 2.96 to 1.46 Å. Of the host's other atoms, these have drawn apart: In–O from 2.23 to 3.06 Å.", "energy_eV": {"HSE06": 7898.499}, "of_which_Kumagai_Oba_correction_eV": 1.101}, {"method": "HSE06", "charge": -3, "stable_for_fermi_levels_eV": null, "net_spin_μB": 1, "structure": "One Zn lies on a 6-fold site of In, with 6 O at 2.07 to 2.31 Å. A 6-fold site of In is empty, 3.92 Å from the Zn. Its largest moments, in μB, are 0.91 on O.", "energy_eV": {"HSE06": 7900.965}, "of_which_Kumagai_Oba_correction_eV": 1.967}, {"method": "HSE06", "charge": -4, "stable_for_fermi_levels_eV": [2.56, 2.6], "net_spin_μB": 0, "structure": "One Zn lies on a 6-fold site of In, with 6 O at 1.93 to 2.42 Å. A 6-fold site of In is empty, 3.81 Å from the Zn.", "energy_eV": {"HSE06": 7903.485}, "of_which_Kumagai_Oba_correction_eV": 3.222, "nearest_atoms": ["Zn -1.41 0.00 -1.28", "O -0.14 -1.16 -0.39", "O 0.06 1.00 -2.39", "O -2.28 1.35 0.29", "O -2.70 1.43 -2.47", "O -2.29 -1.37 -2.85", "O -2.83 -1.47 0.00", "O 3.00 -1.47 0.11", "O -0.19 1.48 2.47", "O 0.22 -1.62 2.75", "O 2.59 1.62 -0.20", "O 2.90 1.18 2.90"], "next_state_found": {"method": "HSE06", "higher_by_eV": {"HSE06": 0.06}, "net_spin_μB": 0, "structure": "One Zn lies on a 6-fold site of In, with 6 O at 1.94 to 2.38 Å. A 6-fold site of In is empty, 3.81 Å from the Zn."}}], "search": {"charges_tried": [-6, -5, -4, -3, -2, -1, 0, 1, 2], "r2SCAN_relaxations_in_the_small_cell": 529, "r2SCAN_relaxations_in_the_main_cell": 61, "HSE06_relaxations": 50}, "host_crystal": {"lattice": "relaxed in r²SCAN", "primitive_cell_Å": ["5.0785 5.0785 5.0785", "5.0785 -5.0785 -5.0785", "-5.0785 5.0785 -5.0785"], "atoms_Å": ["In 0.0000 0.0000 0.0000", "In 0.0000 5.0785 0.0000", "In 0.0000 0.0000 -5.0785", "In 5.0785 0.0000 0.0000", "In -2.1945 5.0785 -2.5393", "In 7.2731 0.0000 -2.5393", "In 2.1945 0.0000 -2.5393", "In 2.8840 5.0785 -2.5393", "In 2.5393 2.8840 0.0000", "In 2.5393 2.1945 -5.0785", "In 7.6178 2.1945 0.0000", "In -2.5393 2.8840 -5.0785", "In 0.0000 2.5393 -7.2731", "In 5.0785 2.5393 2.1945", "In 5.0785 2.5393 -2.8840", "In 0.0000 2.5393 -2.1945", "O 0.9685 1.4232 -3.7361", "O 4.1100 3.6553 -1.3424", "O -0.9685 3.6553 -3.7361", "O 6.0471 1.4232 -1.3424", "O 0.9685 8.7339 -1.3424", "O 4.1100 -3.6553 -3.7361", "O -0.9685 6.5017 -1.3424", "O 6.0471 -1.4232 -3.7361", "O 1.3424 6.0471 -3.6553", "O 3.7361 -0.9685 -1.4232", "O 1.3424 4.1100 -1.4232", "O 3.7361 0.9685 -3.6553", "O 3.7361 6.0471 3.6553", "O 1.3424 -0.9685 -8.7339", "O 3.7361 4.1100 1.4232", "O 1.3424 0.9685 -6.5017", "O 1.4232 6.4210 0.9685", "O 3.6553 -1.3424 -6.0471", "O 3.6553 6.4210 -0.9685", "O 1.4232 -1.3424 -4.1100", "O 3.6553 3.7361 -4.1100", "O 1.4232 1.3424 -0.9685", "O 1.4232 3.7361 -6.0471", "O 3.6553 1.3424 0.9685"], "static_permittivity_in_r2SCAN_xx_yy_zz": [10.5, 10.5, 10.5], "supercells": {"small": {"atoms": 80, "nearest_image_Å": 10.2}, "main": {"atoms": 160, "nearest_image_Å": 14.4, "matrix": [[-1, 1, 0], [-1, -1, -2], [-1, -2, -1]], "k_point": [-0.02, 0.52, -0.25]}, "large": {"atoms": 320, "nearest_image_Å": 17.6}}}, "notes_on_the_results": {"notes_with_values_in_HSE06_unless_they_name_another_method": ["Zn_In–v_In(+2) has another spin within 0.1 eV, so its spin is undecided.", "Zn_In–v_In(+2) has more bonds between the host's anions than at -4, so its further holes may be held by the rearranged host as much as by the defect.", "Zn_In–v_In(+1) has another spin within 0.1 eV, so its spin is undecided.", "Zn_In–v_In(+1) has more bonds between the host's anions than at -4, so its further holes may be held by the rearranged host as much as by the defect.", "Zn_In–v_In(0) has more of the host's atoms off their sites than at -4, so its further carriers may be held by the rearranged host as much as by the defect.", "Zn_In–v_In(-4) has a charge correction of 3.2 eV, so its energy is less sure.", "Zn_In–v_In(+1) has a state in which atoms of the host have joined or left their sites to take the further holes, which isn't counted. It would lie under the less positive charges for a Fermi level below 1.12 eV. The state that is given lies 0.36 eV above it.", "Zn_In–v_In(+2) has a state in which atoms of the host have joined or left their sites to take the further holes, which isn't counted. It would lie under the less positive charges for a Fermi level below 0.92 eV. The state that is given lies 0.64 eV above it.", "Zn_In(+1) has a state in which atoms of the host have joined or left their sites to take the further holes, which isn't counted. It would lie under the less positive charges for a Fermi level below 1.16 eV. The state that is given lies 0.91 eV above it.", "Zn_In(+2) has a state in which atoms of the host have joined or left their sites to take the further holes, which isn't counted. It would lie under the less positive charges for a Fermi level below 1.01 eV.", "v_In(+2) is metastable: in r²SCAN the same atoms are 0.21 eV lower as another defect, which isn't counted and wasn't itself searched. There: One O lies 0.93 Å from a 6-fold site of In, with 2 O at 1.32 to 1.39 Å. A 4-fold site of O is empty, 2.07 Å from the O. Of the host's other atoms, these have drawn apart: In–O from 2.21 to 2.97 Å. Its largest moments, in μB, are 0.36 on O, 0.30 on O and 0.17 on O.", "v_In(+2) has another spin within 0.1 eV, so its spin is undecided.", "v_In(+2) has more bonds between the host's anions than at -3, so its further holes may be held by the rearranged host as much as by the defect.", "v_In(+1) has more bonds between the host's anions than at -3, so its further holes may be held by the rearranged host as much as by the defect.", "v_In(+1) has a state in which atoms of the host have joined or left their sites to take the further holes, which isn't counted. It would lie under the less positive charges for a Fermi level below 1.14 eV. The state that is given lies 0.32 eV above it.", "v_In(+2) has a state in which atoms of the host have joined or left their sites to take the further holes, which isn't counted. It would lie under the less positive charges for a Fermi level below 0.83 eV. The state that is given lies 0.27 eV above it.", "In HSE06 the host traps a hole by itself, 0.11 eV from the band's edge, so a further one that a defect holds no more than 0.05 eV deeper isn't counted."]}, "run_times": ["search of many r²SCAN relaxations, four at a time, in the small cell, 13 runs (79 to 80 atoms): 611 to 3,287 s each on 16 vCPUs (AMD EPYC).", "r²SCAN relaxation, in the main cell, 62 runs: 64 to 573 s each on 8 vCPUs (AMD EPYC, Intel Xeon).", "HSE06 band edges, in the primitive cell (40 atoms): 15 s on 32 vCPUs (AMD EPYC).", "r²SCAN band edges, in the primitive cell, 2 runs (40 atoms): 7 to 12 s each on 32 vCPUs (AMD EPYC).", "HSE06 relaxation, in the main cell, 51 runs: 6 to 35 s each on one H100.", "r²SCAN relaxation, in the large cell: 54 s on 32 vCPUs (AMD EPYC).", "r²SCAN relaxation, in the large cell, 6 runs: 6 to 16 s each on one H100.", "PBE0 relaxation, in the main cell, 7 runs: 6 to 13 s each on one H100.", "PBE0 band edges, in the primitive cell (40 atoms): 12 s on 32 vCPUs (AMD EPYC)."]}